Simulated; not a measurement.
{"formula": "Na2FeO3", "space_group": "P-1", "property": "effective masses", "method": {"name": "r²SCAN+U without spin–orbit coupling or phonons, as the bare bands' conductivity masses, averaged over each edge's carriers at 300 K", "program": "The DFT code and BoltzTraP2 26.3.1"}, "notes": ["A carrier's mass is the harmonic mean over directions.", "The distance to the next band is the least at one k-point, among the states within 0.1 eV of the edge.", "The moments are held in their order, which a real crystal may have lost at 300 K. Another order, even of nearly the same energy, can halve or double a heavy mass.", "These masses can depend strongly on the U, and with the same U two codes differed by a quarter in one of our tests. Real carriers in such a crystal may hop as small polarons, which are left out.", "Coordinates of k are in the reciprocal axes of the conventional cell.", "The remaining notes are on the crystal's structure and ground state.", "In our tests on oxides, the gap in r²SCAN with a U missed measured ones by 0.5 eV on average, and was about as often too wide as too narrow.", "r²SCAN+U can choose the wrong magnetic order, or give one to a crystal that really has none."], "caution": "Some of these results are doubtful; see the notes after them.", "values": {"electron_mass_mₑ": 7.1, "electron_masses_by_direction_mₑ": {"at 19° from [01−1]": 4.2, "at 5° from [101]": 7.6, "at 16° from [1−1−1]": 20}, "electron_density_of_states_mass_mₑ": 8.9, "effective_density_of_conduction_states_at_300_K_per_cm3": 6.6e+20, "conduction_bottom_at": "zone-boundary point k = (0.5, 0.5, 0.5)", "distance_to_the_next_conduction_band_of_its_spin_eV": 1.21, "hole_mass_mₑ": 9.4, "hole_masses_by_direction_mₑ": {"at 16° from [1−10]": 5.4, "at 6° from [110]": 12, "at 13° from c": 19}, "hole_density_of_states_mass_mₑ": 16, "effective_density_of_valence_states_at_300_K_per_cm3": 1.7e+21, "valence_top_at": "zone-boundary point k = (0, 0, 0.5)", "distance_to_the_next_valence_band_of_its_spin_eV": 0.25}, "structure": {"cell": {"a": 5.231, "b": 5.238, "c": 5.572, "alpha": 80.12, "beta": 72.07, "gamma": 63.28}, "sites": [["Na", "1a", 0, 0, 0], ["Na", "1f", 0.5, 0, 0.5], ["Na", "2i", 0.1589, 0.6849, 0.4923], ["Fe", "2i", 0.3291, 0.3337, 0.0013], ["O", "2i", 0.1058, 0.3564, 0.7935], ["O", "2i", 0.2807, 0.0345, 0.2081], ["O", "2i", 0.4524, 0.6169, 0.8013]], "relaxed_in": "r²SCAN+U (U = 2.5 eV on Fe)", "starting_structure": "a calculated one from the Materials Project"}, "ground_state": {"method": "r²SCAN+U", "program": "dft", "energy_above_hull_meV_per_atom": 20, "magnetic_order": "antiferromagnetic"}, "notes_on_the_results": {"notes": ["HSE06 puts the valence top near k = (−0.02, 0.04, 0.34), so the holes' masses may differ from these.", "The gap of these bands, 1.26 eV, is well under HSE06's, 2.38, but HSE06 can overstate the gaps of such compounds, so either may be the nearer.", "The remaining notes are on the crystal's structure and ground state.", "The crystal lies 20 meV per atom above another structure of this formula, one from our own calculations in space group C2/c."], "on_the_method": {"known_error": "We have no test on magnets or on bands as narrow as its electrons' and holes', whose masses depend strongly on the functional and the U, and whose real carriers often hop as small polarons."}}, "run_times": {"this_property": ["r²SCAN+U single point with band energies, 5 runs (12 atoms, 7×7×7 k-mesh, spin-polarised): from 20 s (bands at 226 k-points) to 59 s (bands at 320 k-points) on 16 vCPUs, summing to 3.4 min.", "BoltzTraP2, band interpolation and Boltzmann transport (12 atoms, 6 bands, 490 irreducible k-points): 6 s on 4 vCPUs (AMD EPYC).", "Together these used 55 vCPU-minutes."]}}